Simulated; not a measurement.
{"formula": "MgInGaO4", "space_group": "R3m", "property": "Bader charges", "method": {"name": "r²SCAN, with Bader's analysis of the density", "program": "our DFT code", "known_error": "In our tests on over 100 crystals, our DFT code's and VASP's mean charges of an element differed by 0.01 e in the median, and by about 0.3 e at most, in perchlorates, where our DFT code's match a calculation with all the electrons."}, "notes": ["Sites are numbered by element in the order of the structure's list, and are given only where an element's atoms differ by 0.05 e or more.", "A Bader charge is not an oxidation state: in a salt it's usually smaller, and in an alloy it also counts how the atoms share the space.", "Our own script averages the atoms' charges, and gives any maximum of the density on a bond between two like atoms of a non-metal or metalloid to those atoms.", "The remaining notes are on the crystal's structure and ground state.", "The gap in r²SCAN is typically 20 to 30% too narrow, by our tests."], "structure": {"cell": {"a": 3.337, "c": 25.276}, "sites": [["Mg", "3a", 0, 0, 0], ["In", "3a", 0, 0, 0.2136], ["Ga", "3a", 0, 0, 0.4279], ["O", "3a", 0, 0, 0.0917], ["O", "3a", 0, 0, 0.3507], ["O", "3a", 0, 0, 0.504], ["O", "3a", 0, 0, 0.9212]], "relaxed_in": "r²SCAN", "starting_structure": "a calculated one, made by putting other elements into a structure from the Materials Project or the Crystallography Open Database and relaxing it with the learned potential PET-OMat"}, "values": {"mean_charges_e": {"Mg": 1.74, "In": 1.96, "Ga": 1.97, "O": -1.42}, "charges_of_unlike_sites_e": {"O1": -1.38, "O2": -1.59, "O3": -1.31, "O4": -1.39}, "mean_basin_volumes_Å3": {"Mg": 4.9, "In": 11.8, "Ga": 8.0, "O": 14.1}}, "ground_state": {"method": "r²SCAN", "program": "our DFT code", "energy_above_hull_meV_per_atom": 30, "magnetic_order": "none"}, "run_times": {"this_property": ["Our DFT code, r²SCAN single point with Bader charges (7 atoms, 578 k-points): 15 s on 4 vCPUs (AMD EPYC)."]}}